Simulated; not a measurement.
{"formula": "Sr2AlNbO6", "space_group": "Fm-3m", "property": "permittivity and refractive index", "units": {}, "notes": ["The starting structure is a calculated one from the Materials Cloud three-dimensional crystals database, as copied in the data set Massive Atomic Diversity, with 10 atoms in the primitive cell.", "A method without structure_from relaxed the crystal itself. Its time sums all of its runs on this crystal, with any search of magnetic orders. A method with structure_from starts from that ground state, whose runs its time leaves out, and so does one with relaxed_again_from, which then relaxes the crystal by its own method. Runs on elements and free atoms, which many crystals share, are mostly left out too. Machines differ, so like runs' times can differ severalfold. K-points are counted before symmetry."], "caution": "Some of these results are doubtful; see the notes after them.", "calculated": {"the local density approximation": [{"method": "LDA", "program": "our DFT code", "structure_from": "LDA", "calculation": "the dielectric response", "qualified_as": {"refractive index": "of the electrons alone, at long wavelengths", "birefringence": "of the electrons alone, at long wavelengths; in size"}, "caution": "Some of these results are doubtful; see the notes after them.", "values": {"electronic permittivity": 4.63, "refractive index": 2.15, "birefringence": 0.0}, "vCPU_hours": 0.016, "longest_run": "Our DFT code, LDA DFPT Γ-point phonons, permittivity and Born charges with their ground state (10 atoms, 5×5×5 k-mesh, further k-points of its own for the field's response): 14 s on 4 vCPUs (AMD EPYC)", "notes_on_the_results": {"notes": ["A vibration at Γ is imaginary, at 63i cm⁻¹, so in LDA the crystal would distort, unless zero-point motion or heat holds it."]}}], "GGAs": [{"method": "BLYP", "program": "our DFT code", "structure_from": "BLYP", "calculation": "the dielectric response", "qualified_as": {"refractive index": "of the electrons alone, at long wavelengths", "birefringence": "of the electrons alone, at long wavelengths; in size"}, "caution": "Some of these results are doubtful; see the notes after them.", "values": {"electronic permittivity": 4.49, "refractive index": 2.12, "birefringence": 0.0}, "vCPU_hours": 0.018, "longest_run": "Our DFT code, BLYP DFPT Γ-point phonons, permittivity and Born charges with their ground state (10 atoms, 5×5×5 k-mesh, further k-points of its own for the field's response): 16 s on 4 vCPUs (AMD EPYC)", "notes_on_the_results": {"notes": ["A vibration at Γ is imaginary, at 40i cm⁻¹, so in BLYP the crystal would distort, unless zero-point motion or heat holds it."]}}, {"method": "PBE", "program": "our DFT code", "structure_from": "PBE", "calculation": "the dielectric response", "qualified_as": {"refractive index": "of the electrons alone, at long wavelengths", "birefringence": "of the electrons alone, at long wavelengths; in size"}, "caution": "Some of these results are doubtful; see the notes after them.", "values": {"static permittivity": 31.1, "electronic permittivity": 4.59, "refractive index": 2.14, "birefringence": 0.0}, "vCPU_hours": 0.033, "longest_run": "Our DFT code, PBE DFPT Γ-point phonons, permittivity and Born charges with their ground state (10 atoms, 4×4×4 k-mesh, 4×4×4 k-mesh for the field's response in a reduced basis, 8×8×8 k-mesh for the sum of the electric susceptibility): 30 s on 4 vCPUs (AMD EPYC)", "notes_on_the_results": {"notes": ["No mean frequency of the polar vibrations is given, since the lowest vibration came out imaginary.", "The lowest frequency is too near zero to tell whether the crystal would distort, since for such a vibration a real one under 32 cm⁻¹ can't be told from an imaginary one."]}}, {"method": "PBEsol", "program": "our DFT code", "structure_from": "PBEsol", "calculation": "the dielectric response", "qualified_as": {"refractive index": "of the electrons alone, at long wavelengths", "birefringence": "of the electrons alone, at long wavelengths; in size"}, "caution": "Some of these results are doubtful; see the notes after them.", "values": {"electronic permittivity": 4.64, "refractive index": 2.15, "birefringence": 0.0}, "vCPU_hours": 0.017, "longest_run": "Our DFT code, PBEsol DFPT Γ-point phonons, permittivity and Born charges with their ground state (10 atoms, 5×5×5 k-mesh, further k-points of its own for the field's response): 15 s on 4 vCPUs (AMD EPYC)", "notes_on_the_results": {"notes": ["A vibration at Γ is imaginary, at 49i cm⁻¹, so in PBEsol the crystal would distort, unless zero-point motion or heat holds it."]}}, {"method": "revPBE", "program": "our DFT code", "structure_from": "revPBE", "calculation": "the dielectric response", "qualified_as": {"refractive index": "of the electrons alone, at long wavelengths", "birefringence": "of the electrons alone, at long wavelengths; in size"}, "caution": "Some of these results are doubtful; see the notes after them.", "values": {"static permittivity": 34.0, "electronic permittivity": 4.57, "refractive index": 2.14, "birefringence": 0.0}, "vCPU_hours": 0.014, "longest_run": "Our DFT code, revPBE DFPT Γ-point phonons, permittivity and Born charges with their ground state (10 atoms, 4×4×4 k-mesh, further k-points of its own for the field's response): 13 s on 4 vCPUs (AMD EPYC)", "notes_on_the_results": {"notes": ["The k-mesh may be coarse for the vibrations. It wasn't refined further, since a small error in their forces would change the static permittivity by under 4%.", "The lowest frequency is too near zero to tell whether the crystal would distort, since for such a vibration a real one under 20 cm⁻¹ can't be told from an imaginary one."]}}, {"method": "RPBE", "program": "our DFT code", "structure_from": "RPBE", "calculation": "the dielectric response", "qualified_as": {"refractive index": "of the electrons alone, at long wavelengths", "birefringence": "of the electrons alone, at long wavelengths; in size"}, "caution": "Some of these results are doubtful; see the notes after them.", "values": {"static permittivity": 35.1, "electronic permittivity": 4.56, "refractive index": 2.14, "birefringence": 0.0}, "vCPU_hours": 0.013, "longest_run": "Our DFT code, RPBE DFPT Γ-point phonons, permittivity and Born charges with their ground state (10 atoms, 4×4×4 k-mesh, further k-points of its own for the field's response): 12 s on 4 vCPUs (AMD EPYC)", "notes_on_the_results": {"notes": ["The k-mesh may be coarse for the vibrations. It wasn't refined further, since a small error in their forces would change the static permittivity by under 4%."]}}], "GGAs with dispersion forces": [{"method": "PBE+D3", "program": "our DFT code", "structure_from": "PBE+D3", "calculation": "the dielectric response", "qualified_as": {"refractive index": "of the electrons alone, at long wavelengths", "birefringence": "of the electrons alone, at long wavelengths; in size"}, "caution": "Some of these results are doubtful; see the notes after them.", "values": {"electronic permittivity": 4.58, "refractive index": 2.14, "birefringence": 0.0}, "vCPU_hours": 0.032, "longest_run": "Our DFT code, PBE+D3 DFPT Γ-point phonons, permittivity and Born charges with their ground state (10 atoms, 4×4×4 k-mesh, 4×4×4 k-mesh for the field's response in a reduced basis, 8×8×8 k-mesh for the sum of the electric susceptibility): 29 s on 4 vCPUs (AMD EPYC)", "notes_on_the_results": {"notes": ["A vibration at Γ is imaginary, at 43i cm⁻¹, so in PBE+D3 the crystal would distort, unless zero-point motion or heat holds it."]}}, {"method": "revPBE+D3", "program": "our DFT code", "structure_from": "revPBE+D3", "calculation": "the dielectric response", "qualified_as": {"refractive index": "of the electrons alone, at long wavelengths", "birefringence": "of the electrons alone, at long wavelengths; in size"}, "caution": "Some of these results are doubtful; see the notes after them.", "values": {"electronic permittivity": 4.56, "refractive index": 2.14, "birefringence": 0.0}, "vCPU_hours": 0.011, "longest_run": "Our DFT code, revPBE+D3 DFPT Γ-point phonons, permittivity and Born charges with their ground state (10 atoms, 4×4×4 k-mesh, further k-points of its own for the field's response): 10 s on 4 vCPUs (AMD EPYC)", "notes_on_the_results": {"notes": ["A vibration at Γ is imaginary, at 44i cm⁻¹, so in revPBE+D3 the crystal would distort, unless zero-point motion or heat holds it."]}}], "meta-GGAs": [{"method": "r²SCAN", "program": "our DFT code", "structure_from": "r²SCAN", "calculation": "the dielectric response", "qualified_as": {"refractive index": "of the electrons alone, at long wavelengths", "birefringence": "of the electrons alone, at long wavelengths; in size"}, "caution": "Some of these results are doubtful; see the notes after them.", "values": {"static permittivity": 25.7, "electronic permittivity": 4.24, "refractive index": 2.06, "birefringence": 0.0}, "vCPU_hours": 0.027, "longest_run": "Our DFT code, r²SCAN DFPT Γ-point phonons, permittivity and Born charges with their ground state (10 atoms, 4×4×4 k-mesh, further k-points of its own for the field's response): 24 s on 4 vCPUs (AMD EPYC)", "notes_on_the_results": {"notes": ["The k-mesh may be coarse for the vibrations. It wasn't refined further, since a small error in their forces would change the static permittivity by under 4%."]}}, {"method": "r²SCAN", "program": "VASP 6.6.1", "structure_from": "r²SCAN", "calculation": "the dielectric response", "qualified_as": {"refractive index": "of the electrons alone, at long wavelengths", "birefringence": "of the electrons alone, at long wavelengths; in size"}, "notes": ["VASP calculated the response to a field from finite fields, and the vibrations at Γ from displacements in r²SCAN, for the crystal as our DFT code relaxed it."], "values": {"static permittivity": 25.6, "electronic permittivity": 4.22, "refractive index": 2.05, "birefringence": 0.0}}, {"method": "r²SCAN", "program": "our DFT code", "structure_from": "r²SCAN+rVV10", "calculation": "the dielectric response", "qualified_as": {"refractive index": "of the electrons alone, at long wavelengths", "birefringence": "of the electrons alone, at long wavelengths; in size"}, "values": {"electronic permittivity": 4.24, "refractive index": 2.06, "birefringence": 0.0}, "vCPU_hours": 0.051, "longest_run": "Our DFT code, r²SCAN+rVV10 finite-difference Γ-point phonons with their ground state (10 atoms, 5×5×5 k-mesh): 10 s on 16 vCPUs (AMD EPYC)", "time_is_shared_with": ["r²SCAN+rVV10"]}, {"method": "r²SCAN", "program": "our DFT code", "structure_from": "r²SCAN+D4", "calculation": "the dielectric response", "qualified_as": {"refractive index": "of the electrons alone, at long wavelengths", "birefringence": "of the electrons alone, at long wavelengths; in size"}, "values": {"electronic permittivity": 4.24, "refractive index": 2.06, "birefringence": 0.0}, "vCPU_hours": 0.088, "longest_run": "Our DFT code, r²SCAN+D4 finite-difference Γ-point phonons with their ground state (10 atoms, 5×5×5 k-mesh): 18 s on 16 vCPUs (Intel Xeon)", "time_is_shared_with": ["r²SCAN+D4"]}, {"method": "r²SCAN+D3", "program": "our DFT code", "structure_from": "r²SCAN+D3", "calculation": "the dielectric response", "qualified_as": {"refractive index": "of the electrons alone, at long wavelengths", "birefringence": "of the electrons alone, at long wavelengths; in size"}, "values": {"static permittivity": 24.5, "electronic permittivity": 4.24, "refractive index": 2.06, "birefringence": 0.0}, "vCPU_hours": 0.044, "longest_run": "Our DFT code, r²SCAN+D3 DFPT Γ-point phonons, permittivity and Born charges with their ground state (10 atoms, 5×5×5 k-mesh, further k-points of its own for the field's response): 10 s on 16 vCPUs (AMD EPYC)"}, {"method": "r²SCAN+D4", "program": "our DFT code", "structure_from": "r²SCAN+D4", "calculation": "the dielectric response", "values": {"static permittivity": 25.1}, "vCPU_hours": 0.088, "longest_run": "Our DFT code, r²SCAN+D4 finite-difference Γ-point phonons with their ground state (10 atoms, 5×5×5 k-mesh): 18 s on 16 vCPUs (Intel Xeon)", "time_is_shared_with": ["r²SCAN"]}, {"method": "r²SCAN+rVV10", "program": "our DFT code", "structure_from": "r²SCAN+rVV10", "calculation": "the dielectric response", "values": {"static permittivity": 24.4}, "vCPU_hours": 0.051, "longest_run": "Our DFT code, r²SCAN+rVV10 finite-difference Γ-point phonons with their ground state (10 atoms, 5×5×5 k-mesh): 10 s on 16 vCPUs (AMD EPYC)", "time_is_shared_with": ["r²SCAN"]}], "hybrid functionals": [{"method": "B3LYP", "program": "our DFT code", "structure_from": "B3LYP", "calculation": "the dielectric response", "qualified_as": {"refractive index": "of the electrons alone, at long wavelengths", "birefringence": "of the electrons alone, at long wavelengths; in size"}, "values": {"static permittivity": 30.1, "electronic permittivity": 4.01, "refractive index": 2.0, "birefringence": 0.0}, "vCPU_hours": 2.2, "longest_run": "Our DFT code, B3LYP DFPT Γ-point phonons with their ground state (10 atoms, 4×4×4 k-mesh): 7.7 min on 16 vCPUs (AMD EPYC)"}, {"method": "HSE06", "program": "our DFT code", "structure_from": "HSE06", "calculation": "the dielectric response", "qualified_as": {"refractive index": "of the electrons alone, at long wavelengths", "birefringence": "of the electrons alone, at long wavelengths; in size"}, "values": {"static permittivity": 26.9, "electronic permittivity": 4.03, "refractive index": 2.01, "birefringence": 0.0}, "vCPU_hours": 1.3, "longest_run": "Our DFT code, HSE06 DFPT permittivity and Born charges with their ground state (10 atoms, 3×3×3 k-mesh, 4×4×4 k-mesh for the field's response in a reduced basis, 8×8×8 k-mesh for the sum of the electric susceptibility, 3×3×3 k-mesh for the exact exchange in that response): 2.5 min on 16 vCPUs (AMD EPYC)"}, {"method": "HSE06+D3", "program": "our DFT code", "structure_from": "HSE06+D3", "calculation": "the dielectric response", "qualified_as": {"refractive index": "of the electrons alone, at long wavelengths", "birefringence": "of the electrons alone, at long wavelengths; in size"}, "values": {"static permittivity": 23.6, "electronic permittivity": 4.03, "refractive index": 2.01, "birefringence": 0.0}, "vCPU_hours": 1.5, "longest_run": "Our DFT code, HSE06+D3 DFPT Γ-point phonons with their ground state (10 atoms, 5×5×5 k-mesh): 3.0 min on 16 vCPUs (AMD EPYC)"}, {"method": "HSEsol", "program": "our DFT code", "structure_from": "HSEsol", "calculation": "the dielectric response", "qualified_as": {"refractive index": "of the electrons alone, at long wavelengths", "birefringence": "of the electrons alone, at long wavelengths; in size"}, "values": {"static permittivity": 25.2, "electronic permittivity": 4.06, "refractive index": 2.01, "birefringence": 0.0}, "vCPU_hours": 1.8, "longest_run": "Our DFT code, HSEsol DFPT Γ-point phonons with their ground state (10 atoms, 5×5×5 k-mesh): 4.3 min on 16 vCPUs (AMD EPYC)"}, {"method": "PBE0", "program": "our DFT code", "structure_from": "PBE0", "calculation": "the dielectric response", "qualified_as": {"refractive index": "of the electrons alone, at long wavelengths", "birefringence": "of the electrons alone, at long wavelengths; in size"}, "values": {"static permittivity": 26.9, "electronic permittivity": 4.0, "refractive index": 2.0, "birefringence": 0.0}, "vCPU_hours": 1.5, "longest_run": "Our DFT code, PBE0 DFPT Γ-point phonons with their ground state (10 atoms, 5×5×5 k-mesh): 4.7 min on 16 vCPUs (AMD EPYC)"}, {"method": "r²SCAN0", "program": "our DFT code", "structure_from": "r²SCAN0", "calculation": "the dielectric response", "qualified_as": {"refractive index": "of the electrons alone, at long wavelengths", "birefringence": "of the electrons alone, at long wavelengths; in size"}, "values": {"static permittivity": 24.0, "electronic permittivity": 3.84, "refractive index": 1.96, "birefringence": 0.0}, "vCPU_hours": 2.6, "longest_run": "Our DFT code, r²SCAN0 DFPT Γ-point phonons with their ground state (10 atoms, 5×5×5 k-mesh): 8.3 min on 16 vCPUs (Intel Xeon)"}, {"method": "r²SCANh", "program": "our DFT code", "structure_from": "r²SCANh", "calculation": "the dielectric response", "qualified_as": {"refractive index": "of the electrons alone, at long wavelengths", "birefringence": "of the electrons alone, at long wavelengths; in size"}, "values": {"static permittivity": 25.0, "electronic permittivity": 4.06, "refractive index": 2.01, "birefringence": 0.0}, "vCPU_hours": 1.3, "longest_run": "Our DFT code, r²SCANh DFPT Γ-point phonons with their ground state (10 atoms, 5×5×5 k-mesh): 3.7 min on 16 vCPUs (AMD EPYC)"}]}, "notes_on_the_results": {"notes_on_several_methods": [{"methods": ["LDA", "BLYP", "PBEsol", "PBE+D3", "revPBE+D3"], "note": "The static permittivity is too unsure to count as a result."}]}}